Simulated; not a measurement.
{"formula": "Mg5CoO6", "space_group": "C2/m", "property": "electronic permittivity and Born charges", "method": {"name": "HSE06 perturbation theory, with the ions held, on the structure from r²SCAN+U (U = 2.3 eV on Co), in its magnetic order", "program": "dft", "known_error": "In our tests of HSE06 on 15 magnetic insulators, beside four in which it gave no value or didn't finish, the electronic permittivity was typically 6% from the measured one, and no crystal's mean error was much over 10%, except in two compounds of Eu, whose values were 20 and 51% too high."}, "notes": ["The indices and the reflectance, at normal incidence, hold well below the gap and above the vibrations, and the polarisability is by Clausius and Mossotti's relation. A single permittivity is a mean over directions, and the single index and the reflectance follow from the mean electronic permittivity. The principal indices are listed lowest first, and the birefringence is their spread.", "Tensors have x along a and y in the plane of a and b, and a Born tensor is that of the atom at its site's listed position, with a row for each direction of the field. An element's sites are numbered in the structure's order.", "The structure's stability wasn't tested in HSE06.", "The remaining notes are on the crystal's structure and ground state.", "In our tests on oxides, the gap in r²SCAN with a U missed measured ones by 0.5 eV on average, and was about as often too wide as too narrow.", "r²SCAN+U can choose the wrong magnetic order, or give one to a crystal that really has none."], "caution": "Some of these results are doubtful; see the notes after them.", "values": {"electronic_permittivity": 3.24, "refractive_index": 1.8, "principal_refractive_indices": [1.798, 1.8, 1.8], "birefringence": 0.003, "reflectance_below_the_gap": 0.082, "electronic_polarisability_Å3_per_formula_unit": 11.5, "electronic_permittivity_tensor": [[3.24, 0, 0.01], [0, 3.24, 0], [0.01, 0, 3.24]], "born_charges_e": [{"site": "Mg1", "mean": 2.06, "tensor": [[2.13, 0, 0.01], [0, 1.89, 0], [0.01, 0, 2.17]]}, {"site": "Mg2", "mean": 2.06, "tensor": [[1.95, 0, -0.01], [0, 2.07, 0], [0, 0, 2.17]]}, {"site": "Mg3", "mean": 2.0, "tensor": [[2.08, 0, 0.01], [0, 2.08, 0], [0, 0, 1.85]]}, {"site": "Co", "mean": 1.99, "tensor": [[2.06, 0, 0.04], [0, 1.98, 0], [0.05, 0, 1.93]]}, {"site": "O1", "mean": -2.02, "tensor": [[-2.14, 0, 0.16], [0, -1.88, 0], [0.14, 0, -2.03]]}, {"site": "O2", "mean": -2.04, "tensor": [[-1.99, 0.12, -0.09], [0.07, -2.1, 0.15], [-0.08, 0.15, -2.02]]}]}, "structure": {"cell": {"a": 5.159, "b": 8.944, "c": 5.165, "beta": 109.53}, "sites": [["Mg", "2a", 0, 0, 0], ["Mg", "4g", 0, 0.3346, 0], ["Mg", "4h", 0, 0.1674, 0.5], ["Co", "2d", 0, 0.5, 0.5], ["O", "4i", 0.2467, 0, 0.7537], ["O", "8j", 0.2473, 0.1688, 0.2478]], "relaxed_in": "r²SCAN+U (U = 2.3 eV on Co)", "starting_structure": "a calculated one from the Alexandria database"}, "ground_state": {"method": "r²SCAN+U", "program": "dft", "energy_above_hull_meV_per_atom": 2, "magnetic_order": "antiferromagnetic"}, "notes_on_the_results": {"notes": ["Those differ slightly, which adds to the error of any difference between the runs, and can by itself fail a check.", "The field's k-mesh was a little too coarse. So HSE06's response is corrected by half of the change that PBEsol+U shows from that mesh to a converged one, since HSE06's electronic permittivity changed by about that share in our tests. Uncorrected, the mean electronic permittivity is 3.22."]}, "run_times": {"this_property": ["HSE06 single point (24 atoms, 12 k-points, spin-polarised): 2.5 min on 16 vCPUs (Intel Xeon).", "HSE06 DFPT permittivity and Born charges with their ground state (24 atoms, 12 k-points, spin-polarised): 8.3 min on 16 vCPUs (AMD EPYC).", "PBEsol+U single point, 4 runs (24 atoms, spin-polarised): from 11 s (30 k-points, light settings) to 15 s (45 k-points) on 4 vCPUs, summing to 53 s.", "PBEsol+U single point (24 atoms, 196 k-points, spin-polarised): 10 s on 16 vCPUs (AMD EPYC).", "PBEsol+U search for the lowest filling of the orbitals, 2 runs (24 atoms, 12 k-points, spin-polarised, light settings): 9 to 50 s each on 4 vCPUs.", "PBEsol+U single point with band energies, 2 runs (24 atoms, 196 k-points, spin-polarised): 17 s (bands at 15 k-points) and 26 s (bands at 80 k-points) on 16 vCPUs (Intel Xeon).", "PBEsol+U DFPT permittivity and Born charges with their ground state (24 atoms, 12 k-points, spin-polarised): 44 s on 16 vCPUs (AMD EPYC).", "PBEsol+U DFPT permittivity and Born charges with their ground state (24 atoms, 75 k-points, further k-points of its own for the field's response, spin-polarised): 2.3 min on 16 vCPUs (Intel Xeon).", "Together these used 4.0 vCPU-hours."]}}